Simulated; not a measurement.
{"formula": "AlCrGeO6", "space_group": "P4_2nm", "property": "lattice thermal conductivity", "of": {"temperature_K": 600}, "method": {"name": "the phonons' Boltzmann equation with three-phonon, four-phonon and isotope scattering but none by electrons or spins, and wave-like tunnelling between branches, on forces from r²SCAN+U", "program": "The DFT code, phono3py 4.13 and FourPhonon 1.3, with our own scripts for the force constants", "known_error": "In our test of r²SCAN near 300 K on 44 crystals that are bonded in three dimensions, it lay typically 13% above single crystals' measured values and 50% above polycrystals', and one in ten was off by a factor of 2. None of those was a metal or a magnet, or held hydrogen."}, "notes": ["The crystal is taken as perfectly ordered, and any mixing of its elements on one kind of site, as in a solid solution, would usually lower the conductivity, and greatly if their masses differ widely.", "The conductivity is a mean over directions, for the perfect lattice as it is at 0 K, whether or not that survives to this temperature.", "The force constants were fitted to the forces in 78 randomly displaced supercells, without the long-range forces of Born charges, which need a gap.", "The forces are those of the ferromagnetic state that was calculated, at 0 K. Heat that the spins carry is left out, and so is their scattering of phonons. That scattering would lower the lattice's part, above all where the spins are disordered.", "The strongest bonds set the cubic forces' share, which says little of a loosely held atom.", "The carriers' medians are weighted by the heat that each mode carries, and that of the free path needn't be the product of the other two. These medians follow whichever modes still carry the heat, so more scattering can raise them.", "Branches are counted from the lowest at each wavevector.", "The phonons' mesh has 405 wavevectors, and a listed mode's share of the heat is that of all its equivalent wavevectors together. The modes nearest Γ also stand for the longer waves that the mesh misses, so their shares, and those of the lowest frequencies, depend on the mesh.", "Tunnelling between branches is in the conductivity, and is left out of the shares of the heat and of the medians.", "The heat capacity and the diffusivity too are the vibrations' alone.", "The supercells' electrons are smeared by 0.2 eV, which weakens any anomaly that comes from the Fermi surface.", "Wavevectors q are in the reciprocal axes of the conventional cell.", "The remaining notes are on the crystal's structure and ground state.", "r²SCAN+U can choose the wrong magnetic order, or give one to a crystal that really has none."], "caution": "Some of these results are doubtful; see the notes after them.", "values": {"conductivity_W_per_m_K": 7.1, "conductivity_by_axis_W_per_m_K": {"a": 6.5, "b": 6.5, "c": 8.2}, "isotopically_pure_conductivity_W_per_m_K": 7.2, "conductivity_in_100_nm_grains_W_per_m_K": 5.5, "conductivity_by_axis_within_one_100_nm_grain_W_per_m_K": {"a": 5.2, "b": 5.2, "c": 5.9}, "frequency_below_which_heat_is_carried_in_100_nm_grains_cm-1": {"50%": 131, "90%": 356}, "percent_of_heat_by_the_lowest_three_branches_in_100_nm_grains": 61, "lattice_thermal_diffusivity_mm2_per_s": 1.7, "isochoric_heat_capacity_MJ_per_m3_K": 4.08, "heat_carriers": {"median_free_path_nm": 20, "median_speed_km_per_s": 4.9, "median_lifetime_ps": 3.3, "percent_of_heat_capacity_that_carries_half_the_heat": 0.57}, "frequency_below_which_heat_is_carried_cm-1": {"50%": 105, "90%": 318}, "percent_of_heat_by_frequency_cm-1": {"0 to 50": 12, "50 to 100": 31, "100 to 150": 25, "150 to 200": 13, "200 to 250": 4, "250 to 300": 3, "300 to 350": 3, "350 to 400": 3, "400 to 450": 2, "over 450": 3}, "percent_of_heat_by_branch": {"1": 27, "2": 19, "3": 24, "4": 3, "5": 7, "6": 2, "7 to 54": 18}, "modes_that_carry_the_most_heat": [{"branch": 3, "at": "q = (1/9, 0, 1/5)", "equivalent_wavevectors": 8, "frequency_cm-1": 106, "speed_km_per_s": 9.0, "lifetime_ps": 6.4, "percent_of_heat": 6.5}, {"branch": 3, "at": "q = (0, 0, 1/5)", "equivalent_wavevectors": 2, "frequency_cm-1": 79, "speed_km_per_s": 10.0, "lifetime_ps": 19, "percent_of_heat": 6.3}, {"branch": 1, "at": "q = (1/9, 0, 0)", "equivalent_wavevectors": 4, "frequency_cm-1": 46, "speed_km_per_s": 5.3, "lifetime_ps": 25, "percent_of_heat": 5.3}, {"branch": 3, "at": "q = (1/9, 0, 0)", "equivalent_wavevectors": 4, "frequency_cm-1": 67, "speed_km_per_s": 7.7, "lifetime_ps": 8.0, "percent_of_heat": 3.6}, {"branch": 1, "at": "q = (1/9, 0, 1/5)", "equivalent_wavevectors": 8, "frequency_cm-1": 57, "speed_km_per_s": 4.8, "lifetime_ps": 9.6, "percent_of_heat": 2.7}, {"branch": 1, "at": "q = (1/9, 1/9, 0)", "equivalent_wavevectors": 4, "frequency_cm-1": 42, "speed_km_per_s": 3.4, "lifetime_ps": 33, "percent_of_heat": 2.5}, {"branch": 1, "at": "q = (1/9, 1/9, 1/5)", "equivalent_wavevectors": 8, "frequency_cm-1": 59, "speed_km_per_s": 4.3, "lifetime_ps": 12, "percent_of_heat": 2.5}, {"branch": 2, "at": "q = (1/9, 0, 1/5)", "equivalent_wavevectors": 8, "frequency_cm-1": 71, "speed_km_per_s": 6.0, "lifetime_ps": 4.8, "percent_of_heat": 2.2}], "heat_capacity_weighted_anharmonic_linewidth_percent_of_frequency": 3.1, "cubic_forces_at_classical_thermal_displacements_percent_of_harmonic": 19, "four_phonon_percent_of_heat_carrying_phonons_scattering": 6, "tunnelling_percent_of_conductivity": 12}, "structure": {"cell": {"a": 4.382, "c": 8.584}, "sites": [["Al", "2a", 0, 0, 0], ["Cr", "2a", 0, 0, 0.3327], ["Ge", "2a", 0, 0, 0.6671], ["O", "4c", 0.1957, 0.1957, 0.1671], ["O", "4c", 0.195, 0.195, 0.4989], ["O", "4c", 0.1992, 0.1992, 0.8329]], "relaxed_in": "r²SCAN+U (U = 1 eV on Cr)", "starting_structure": "a calculated one from the Alexandria database"}, "ground_state": {"method": "r²SCAN+U", "program": "dft", "energy_above_hull_meV_per_atom": 76, "magnetic_order": "ferromagnetic"}, "notes_on_the_results": {"notes": ["In r²SCAN+U the crystal has no gap, or one of under 0.1 eV. Heat that electrons carry, which is most of a good metal's, is left out, and so is their scattering of phonons. In our test, InAs, InSb and black phosphorus, whose calculated gaps are under 0.1 eV, came within 13% of their measured conductivities. Cu, TiC and θ-TaN came within 15% of the lattice's part in published calculations that have that scattering, but W was 4 times as high. Al was about 2 to 3.5 times as high as published even without it. TiN, HfN, TaC and NbC, which were checked for their high values, were 4 to 9 times as high as published lattice parts.", "The conductivity would be 5% higher without four-phonon scattering, and 1% higher in the relaxation-time approximation.", "Our own correction for the longest sound waves, which phono3py's mesh samples poorly, gives 14% of the conductivity.", "The grains' walls are taken to scatter every phonon. The conductivity in grains includes 0.89 W/(m K) of tunnelling, which was calculated again with the walls' scattering added to the modes' widths. The values by axis within one grain include tunnelling.", "Tunnelling isn't calculated again for the mean values without four-phonon scattering and with one isotope of each element, but is held at 0.88 W/(m K).", "By the fitted force constants, the lowest optical mode at Γ is 142 cm⁻¹, moving the atoms mostly perpendicular to c, with 58% of its kinetic energy on Ge and 35% on Cr; and the lowest mode of the waves that double the cell, at Z, is 99 cm⁻¹, moving the atoms mostly perpendicular to c, with 39% of its kinetic energy on Ge, 27% on Cr and 25% on O. A mode can be low because its atoms are heavy, so these shares needn't show which atom is held most loosely.", "A separate calculation of its harmonic spectrum, by frozen waves, found no imaginary mode at its own wavevectors.", "The remaining notes are on the crystal's structure and ground state.", "The crystal comes out as a metal with its U, which suits insulators: a U favours moments, and an order of charges or orbitals that would open a gap can be missed."]}, "run_times": {"this_property": ["Drawing of randomly displaced supercells: 3 s on 4 vCPUs (AMD EPYC).", "r²SCAN+U single point, 82 runs (spin-polarised): from 65 s (54 atoms, 36 k-points) to 7.1 min (90 atoms, 3×3×3 k-mesh) on 16 vCPUs (Intel Xeon), summing to 3.8 h.", "phono3py and FourPhonon, phonon Boltzmann transport with three-phonon scattering and randomly sampled four-phonon processes, after a fit of force constants to given forces (18 atoms, 405 three-phonon q-points): 3.0 min on 16 vCPUs (Intel Xeon).", "Together these used 62 vCPU-hours."]}}